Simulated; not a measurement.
{"formula": "SrHgCl6", "space_group": "P-1", "property": "spin–orbit splittings at the band edges", "method": {"name": "r²SCAN with spin–orbit coupling", "program": "dft", "known_error": "In our tests on 11 semiconductors with no atom heavier than tellurium, r²SCAN's split-off energies were typically 5% under the measured ones (in Carrier and Wei, arXiv:cond-mat/0403409), while its gaps are usually too narrow, and its spin splittings have had only one test against measurement (Sakano et al., arXiv:1205.3005)."}, "notes": ["The bands, and so the gap, were made self-consistent with spin–orbit coupling, with no atom moved.", "The crystal has an inversion, which with time reversal keeps every level twofold, so no band's spins are split.", "Coordinates of k are in the reciprocal axes of the conventional cell.", "The remaining notes are on the crystal's structure and ground state.", "The gap of a halide in r²SCAN+rVV10 is typically 25 to 35% too narrow, by our tests."], "caution": "The crystal's structure or ground state is in some doubt; see the notes after the results.", "values": {"r²SCAN_gap_without_the_coupling_eV": 2.33, "r²SCAN_gap_with_the_coupling_eV": 2.29, "valence_top_at": "zone-boundary point k = (0, 0.5, 0.5)", "conduction_bottom_at": "near k = (−0.02, 0.04, 0.33)", "valence_spin_splitting_meV": 0, "valence_spin_splitting_coefficient_α_eV_Å": 0, "conduction_spin_splitting_meV": 0, "conduction_spin_splitting_coefficient_α_eV_Å": 0}, "structure": {"cell": {"a": 4.214, "b": 6.032, "c": 9.403, "alpha": 70.83, "beta": 90.84, "gamma": 87.58}, "sites": [["Sr", "1a", 0, 0, 0], ["Hg", "1f", 0.5, 0, 0.5], ["Cl", "2i", 0.0507, 0.5562, 0.8817], ["Cl", "2i", 0.1472, 0.6925, 0.5803], ["Cl", "2i", 0.508, 0.9085, 0.2128]], "relaxed_in": "r²SCAN+rVV10", "starting_structure": "a calculated one from the Alexandria database"}, "ground_state": {"method": "r²SCAN+rVV10", "program": "dft", "energy_above_hull_meV_per_atom": 94, "magnetic_order": "none"}, "notes_on_the_results": {"notes": ["Without the coupling, neither edge is a threefold level that lies clear of the other bands, so no split-off energy is given.", "The remaining notes are on the crystal's structure and ground state.", "Started from a learned potential's guess instead, DFT relaxes the crystal into another form, with space group P2/m and 29.27 Å³ per atom, which is 22 meV per atom lower, and which the energy above the hull doesn't count."]}, "run_times": {"this_property": ["r²SCAN single point, 2 runs (8 atoms): 6 s (48 k-points) and 14 s (168 k-points) on 4 vCPUs (Intel Xeon).", "r²SCAN single point with band energies (8 atoms, 48 k-points, bands at 153 k-points): 10 s on 16 vCPUs (Intel Xeon).", "r²SCAN single point with band energies, 2 runs (8 atoms, 48 k-points): 8 s (bands at 15 k-points) and 9 s (bands at 37 k-points) on 4 vCPUs (Intel Xeon).", "r²SCAN+SOC single point with band energies (8 atoms, 48 k-points, with a search for the band edges over many further k-points): 18 s on 16 vCPUs (Intel Xeon).", "Together these used 9.9 vCPU-minutes."]}}